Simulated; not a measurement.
{"formula": "C19H11BrN2O3", "space_group": "P-1", "property": "Bader charges", "method": {"name": "r²SCAN+rVV10, with Bader's analysis of the density", "program": "our DFT code", "known_error": "In our tests on over 100 crystals, our DFT code's and VASP's mean charges of an element differed by 0.01 e in the median, and by about 0.3 e at most, in perchlorates, where our DFT code's match a calculation with all the electrons."}, "notes": ["Sites are numbered by element in the order of the structure's list, and are given only where an element's atoms differ by 0.05 e or more.", "A Bader charge is not an oxidation state: in a salt it's usually smaller, and in an alloy it also counts how the atoms share the space.", "Our own script averages the atoms' charges, and gives any maximum of the density on a bond between two like atoms of a non-metal or metalloid to those atoms.", "The remaining notes are on the crystal's structure and ground state.", "In a crystal of molecules, the gap in r²SCAN+rVV10 was typically 35 to 45% narrower than by G₀W₀ in our tests."], "values": {"mean_charges_e": {"C": 0.24, "H": 0.16, "O": -1.2, "N": -1.34, "Br": -0.11}, "charges_of_unlike_sites_e": {"C1": 0.02, "C2": -0.01, "C3": 0.11, "C4": 0.48, "C5": 0.06, "C6": -0.04, "C7": 0.0, "C8": 0.47, "C9": -0.03, "C10": 0.19, "C11": -0.02, "C12": -0.03, "C13": 0.02, "C14": 0.89, "C15": 1.53, "C16": 1.1, "C17": 0.02, "C18": 0.01, "C19": -0.13, "H1": 0.06, "H2": 0.08, "H3": 0.06, "H4": 0.05, "H5": 0.07, "H6": 0.1, "H7": 0.09, "H8": 0.1, "H9": 0.1, "H10": 0.51, "H11": 0.51, "O1": -1.19, "O2": -1.17, "O3": -1.24}, "mean_basin_volumes_Å3": {"C": 9.8, "H": 5.6, "O": 14.9, "N": 20.1, "Br": 38.6}}, "structure": {"cell": {"a": 7.794, "b": 10.825, "c": 11.218, "alpha": 114.68, "beta": 104.76, "gamma": 98.27}, "sites": [["C", "2i", 0.0397, 0.3197, 0.304], ["C", "2i", 0.0431, 0.9662, 0.7688], ["C", "2i", 0.0457, 0.3224, 0.637], ["C", "2i", 0.0673, 0.4654, 0.3377], ["C", "2i", 0.0706, 0.4707, 0.6554], ["C", "2i", 0.0649, 0.3553, 0.8782], ["C", "2i", 0.1347, 0.1071, 0.253], ["C", "2i", 0.1372, 0.7552, 0.7178], ["C", "2i", 0.1455, 0.3264, 0.7755], ["C", "2i", 0.1595, 0.7503, 0.4178], ["C", "2i", 0.1769, 0.2492, 0.2895], ["C", "2i", 0.1546, 0.3572, 1.0031], ["C", "2i", 0.1801, 0.8983, 0.7548], ["C", "2i", 0.2223, 0.8959, 0.4665], ["C", "2i", 0.2454, 0.5489, 0.6679], ["C", "2i", 0.2898, 0.6772, 0.411], ["C", "2i", 0.3172, 0.2997, 0.7997], ["C", "2i", 0.3259, 0.3301, 0.0284], ["C", "2i", 0.4035, 0.3015, 0.925], ["H", "2i", 0.0702, 0.6263, 0.1402], ["H", "2i", 0.0739, 0.0771, 0.7955], ["H", "2i", 0.1076, 0.2646, 0.5611], ["H", "2i", 0.0892, 0.3778, 0.0812], ["H", "2i", 0.2402, 0.0521, 0.2431], ["H", "2i", 0.3145, 0.3082, 0.3087], ["H", "2i", 0.3177, 0.9535, 0.7699], ["H", "2i", 0.3804, 0.2743, 0.7205], ["H", "2i", 0.3956, 0.331, 0.1255], ["H", "2i", 0.4547, 0.3442, 0.5706], ["H", "2i", 0.466, 0.1713, 0.5247], ["O", "2i", 0.2413, 0.5335, 0.3604], ["O", "2i", 0.2715, 0.6888, 0.6993], ["O", "2i", 0.3748, 0.5012, 0.6505], ["N", "2i", 0.2793, 0.0169, 0.507], ["N", "2i", 0.4717, 0.7276, 0.4508], ["Br", "2i", 0.366, 0.7432, 0.0482]], "relaxed_in": "r²SCAN+rVV10", "starting_structure": "a measured one from the Crystallography Open Database"}, "ground_state": {"method": "r²SCAN+rVV10", "program": "our DFT code", "energy_above_hull_meV_per_atom": 298, "magnetic_order": "none"}, "notes_on_the_results": {"notes": ["The basins leave out 7% of the cell, where the density is under 0.001 electrons per bohr³.", "The remaining notes are on the crystal's structure and ground state.", "Its volume ends 8% smaller than in the measured structure from which it began. The calculation leaves out thermal and zero-point expansion."]}, "run_times": {"this_property": ["Our DFT code, r²SCAN+rVV10 single point with Bader charges (72 atoms, 60 k-points): 27 s on 16 vCPUs (AMD EPYC)."]}}